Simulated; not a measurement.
{"formula": "CrNbSe4S", "space_group": "P2_1/m", "property": "magnetic moments under pressure", "method": {"name": "r²SCAN+rVV10, from cells of slightly less and more volume with the shape and atoms relaxed, at 0 K", "program": "dft", "known_error": "In our tests of r²SCAN on three strongly magnetic metals, the net moment's fall with pressure was within 12% of the measured one in two of them, but three times too small in YFe₂, and in 29 crystals whose d ln m/d ln V was 1 or more, another meta-GGA found no magnetic order in half, and typically differed by a factor of two in the rest."}, "notes": ["Its molecules, chains or layers are only weakly bound to one another, so the modulus, and any slope per GPa, is rough.", "The remaining notes are on the crystal's structure and ground state.", "Without a U, r²SCAN+rVV10 can turn an insulating sulfide or selenide with moments into a metal, as r²SCAN did GaV₄S₈ in our tests, though most such metals had no gap in HSE06 either.", "r²SCAN+rVV10 can give a metal moments that are too large, or that the real one lacks, and can choose the wrong order."], "caution": "The crystal's structure or ground state is in some doubt; see the notes after the results.", "values": {"log_moment_slope_with_log_volume": 0.15, "hydrostatic_bulk_modulus_GPa": 37.4}, "structure": {"cell": {"a": 9.131, "b": 3.5, "c": 10.192, "beta": 115.61}, "sites": [["Cr", "2e", 0.0734, 0.25, 0.387], ["Nb", "2e", 0.7787, 0.25, 0.8745], ["Se", "2e", 0.1381, 0.25, 0.6505], ["Se", "2e", 0.324, 0.25, 0.9855], ["Se", "2e", 0.4609, 0.25, 0.2429], ["Se", "2e", 0.72, 0.25, 0.5886], ["S", "2e", 0.0247, 0.25, 0.1335]], "relaxed_in": "r²SCAN+rVV10", "starting_structure": "a calculated one, made by putting other elements into a structure from the Materials Project or the Crystallography Open Database and relaxing it with the learned potential PET-OMat"}, "ground_state": {"method": "r²SCAN+rVV10", "program": "dft", "energy_above_hull_meV_per_atom": 0, "magnetic_order": "ferromagnetic", "kind_of_order_is_decided_in_this_method": false}, "notes_on_the_results": {"notes": ["With 2% less and more volume (steps of 0.02 in ln V), and the shape and atoms relaxed, in the same magnetic order, the pressure changes by +0.84 and −0.66 GPa, which is a bulk modulus of 37.4 GPa. Each 1% of volume changes a by 0.58%, b by 0.14% and c by 0.11%, and the angles too.", "The integral of the spin density's size, which is 0.52 μB per atom, changes by −0.35% when squeezed and by +0.25% when stretched, so d ln m/d ln V is 0.15. The net moment changes by −0.001 and +0.004 μB per formula unit.", "The remaining notes are on the crystal's structure and ground state.", "The magnetic order is undecided, since the lowest states are too close to rank with confidence."]}, "run_times": {"this_property": ["r²SCAN+rVV10 relaxation in a fixed cell, 9 runs (14 atoms, 280 k-points, spin-polarised): from 62 s (3 steps) to 2.7 min (6 steps) on 16 vCPUs (AMD EPYC), summing to 15 min."]}}